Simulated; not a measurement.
{"formula": "Li5AlO4", "space_group": "Pmmn", "property": "infrared spectrum", "method": {"name": "r²SCAN, from the harmonic vibrations at Γ and the Born charges", "program": "dft", "known_error": "In our tests of r²SCAN on 200 measured infrared and Raman lines of 41 crystals, half of the frequencies were within 1.6% and nine in ten within 7%, soft ones worst, but no intensity was compared with a measurement."}, "notes": ["By symmetry, the optical modes are 9Ag + 5B1g + 8B2g + 8B3g, seen in Raman spectra alone; 8B1u + 7B2u + 7B3u, seen in infrared spectra alone; and 5Au, seen in neither.", "Only a few kinds of bond are examined in naming a mode's motion, so it may also stretch others.", "The lines are at their harmonic, transverse frequencies. Stability away from Γ wasn't calculated. Intensities are areas, averaged over directions and for a mole of the formula as it's written. A relative one has the largest as 100, and is null where symmetry forbids the line. Brackets give the direction of the field that is absorbed. Only the main shares of the kinetic energy are given.", "The remaining notes are on the crystal's structure and ground state.", "A real form can lie above another if it is made at high pressure or temperature. DFT can also misrank two forms, as r²SCAN puts rutile above anatase, and hcp Co above bcc.", "The gap in r²SCAN is typically 20 to 30% too narrow, by our tests."], "caution": "Some of these results are doubtful; see the notes after them.", "structure": {"origin_choice": 2, "cell": {"a": 6.272, "b": 6.386, "c": 4.594}, "sites": [["Li", "2a", 0.25, 0.25, 0.2062], ["Li", "8g", 0.011, 0.5524, 0.2544], ["Al", "2b", 0.25, 0.75, 0.7752], ["O", "4e", 0.25, 0.5173, 0.9847], ["O", "4f", 0.5133, 0.25, 0.4308]], "relaxed_in": "r²SCAN", "starting_structure": "a calculated one from the Materials Project"}, "values": {"infrared_active_lines": 22, "strongest_line_cm-1": 463, "its_intensity_km_per_mol": 827, "total_intensity_km_per_mol": 4810, "highest_polar_longitudinal_frequency_cm-1": 856, "lines": [{"frequency_cm-1": 185, "symmetry": "B3g", "relative_intensity": null, "raman_active": true, "kinetic_energy": "O 61%, Li 21%, Al 18%"}, {"frequency_cm-1": 200, "symmetry": "Au", "relative_intensity": null, "raman_active": false, "kinetic_energy": "O 74%, Li 26%", "motion": "turns AlO₄ groups"}, {"frequency_cm-1": 234, "symmetry": "B2u (∥ b)", "relative_intensity": 24, "raman_active": false, "kinetic_energy": "Li 59%, O 41%"}, {"frequency_cm-1": 242, "symmetry": "B2g", "relative_intensity": null, "raman_active": true, "kinetic_energy": "O 56%, Al 31%", "motion": "shifts AlO₄ groups"}, {"frequency_cm-1": 244, "symmetry": "Ag", "relative_intensity": null, "raman_active": true, "kinetic_energy": "Al 49%, O 47%", "motion": "shifts AlO₄ groups"}, {"frequency_cm-1": 250, "symmetry": "B1g", "relative_intensity": null, "raman_active": true, "kinetic_energy": "Li 71%, O 29%"}, {"frequency_cm-1": 259, "symmetry": "Au", "relative_intensity": null, "raman_active": false, "kinetic_energy": "Li 85%, O 15%"}, {"frequency_cm-1": 267, "symmetry": "B3g", "relative_intensity": null, "raman_active": true, "kinetic_energy": "Li 78%, O 21%"}, {"frequency_cm-1": 282, "symmetry": "B2u (∥ b)", "relative_intensity": 19, "raman_active": false, "kinetic_energy": "O 54%, Li 43%"}, {"frequency_cm-1": 285, "symmetry": "B3u (∥ a)", "relative_intensity": 2, "raman_active": false, "kinetic_energy": "O 53%, Li 47%"}, {"frequency_cm-1": 299, "symmetry": "Ag", "relative_intensity": null, "raman_active": true, "kinetic_energy": "Li 80%, O 20%"}, {"frequency_cm-1": 310, "symmetry": "B2g", "relative_intensity": null, "raman_active": true, "kinetic_energy": "Li 45%, O 43%"}, {"frequency_cm-1": 318, "symmetry": "B2u (∥ b)", "relative_intensity": 5, "raman_active": false, "kinetic_energy": "Li 52%, O 34%"}, {"frequency_cm-1": 325, "symmetry": "Au", "relative_intensity": null, "raman_active": false, "kinetic_energy": "O 64%, Li 36%", "motion": "bends AlO₄ groups"}, {"frequency_cm-1": 327, "symmetry": "B3g", "relative_intensity": null, "raman_active": true, "kinetic_energy": "O 65%, Al 25%"}, {"frequency_cm-1": 333, "symmetry": "B1g", "relative_intensity": null, "raman_active": true, "kinetic_energy": "Li 61%, O 39%"}, {"frequency_cm-1": 334, "symmetry": "B3u (∥ a)", "relative_intensity": 5, "raman_active": false, "kinetic_energy": "Li 71%, O 15%"}, {"frequency_cm-1": 341, "symmetry": "B2g", "relative_intensity": null, "raman_active": true, "kinetic_energy": "O 49%, Li 48%"}, {"frequency_cm-1": 349, "symmetry": "B1u (∥ c)", "relative_intensity": 7, "raman_active": false, "kinetic_energy": "Li 66%, O 25%"}, {"frequency_cm-1": 375, "symmetry": "B3u (∥ a)", "relative_intensity": 9, "raman_active": false, "kinetic_energy": "O 66%, Li 22%"}, {"frequency_cm-1": 376, "symmetry": "B1g", "relative_intensity": null, "raman_active": true, "kinetic_energy": "O 52%, Li 48%"}, {"frequency_cm-1": 377, "symmetry": "B3g", "relative_intensity": null, "raman_active": true, "kinetic_energy": "Li 61%, O 36%"}, {"frequency_cm-1": 378, "symmetry": "Ag", "relative_intensity": null, "raman_active": true, "kinetic_energy": "O 84%", "motion": "bends AlO₄ groups"}, {"frequency_cm-1": 382, "symmetry": "B1u (∥ c)", "relative_intensity": 41, "raman_active": false, "kinetic_energy": "Li 56%, O 41%"}, {"frequency_cm-1": 394, "symmetry": "Ag", "relative_intensity": null, "raman_active": true, "kinetic_energy": "Li 72%, O 28%"}, {"frequency_cm-1": 405, "symmetry": "B1u (∥ c)", "relative_intensity": 5, "raman_active": false, "kinetic_energy": "Li 48%, Al 31%, O 21%"}, {"frequency_cm-1": 423, "symmetry": "B1u (∥ c)", "relative_intensity": 8, "raman_active": false, "kinetic_energy": "O 63%, Li 37%", "motion": "bends AlO₄ groups"}, {"frequency_cm-1": 443, "symmetry": "Au", "relative_intensity": null, "raman_active": false, "kinetic_energy": "Li 68%, O 32%"}, {"frequency_cm-1": 453, "symmetry": "Ag", "relative_intensity": null, "raman_active": true, "kinetic_energy": "O 50%, Li 49%"}, {"frequency_cm-1": 458, "symmetry": "Au", "relative_intensity": null, "raman_active": false, "kinetic_energy": "Li 85%"}, {"frequency_cm-1": 460, "symmetry": "B2g", "relative_intensity": null, "raman_active": true, "kinetic_energy": "Li 82%, O 17%"}, {"frequency_cm-1": 462, "symmetry": "B3g", "relative_intensity": null, "raman_active": true, "kinetic_energy": "Li 75%, O 21%"}, {"frequency_cm-1": 463, "symmetry": "B3u (∥ a)", "relative_intensity": 100, "raman_active": false, "kinetic_energy": "Li 74%, O 26%"}, {"frequency_cm-1": 466, "symmetry": "B2u (∥ b)", "relative_intensity": 98, "raman_active": false, "kinetic_energy": "Li 66%, O 32%"}, {"frequency_cm-1": 481, "symmetry": "B2g", "relative_intensity": null, "raman_active": true, "kinetic_energy": "Li 56%, O 43%"}, {"frequency_cm-1": 498, "symmetry": "B2u (∥ b)", "relative_intensity": 3, "raman_active": false, "kinetic_energy": "Li 72%, O 18%"}, {"frequency_cm-1": 502, "symmetry": "B1g", "relative_intensity": null, "raman_active": true, "kinetic_energy": "O 78%, Li 22%", "motion": "bends AlO₄ groups"}, {"frequency_cm-1": 504, "symmetry": "B3u (∥ a)", "relative_intensity": 14, "raman_active": false, "kinetic_energy": "Li 75%, O 23%"}, {"frequency_cm-1": 505, "symmetry": "Ag", "relative_intensity": null, "raman_active": true, "kinetic_energy": "Li 93%"}, {"frequency_cm-1": 541, "symmetry": "B1u (∥ c)", "relative_intensity": 20, "raman_active": false, "kinetic_energy": "Li 62%, O 34%"}, {"frequency_cm-1": 543, "symmetry": "B3g", "relative_intensity": null, "raman_active": true, "kinetic_energy": "Li 72%, O 27%"}, {"frequency_cm-1": 564, "symmetry": "B1u (∥ c)", "relative_intensity": 63, "raman_active": false, "kinetic_energy": "Li 68%, O 27%"}, {"frequency_cm-1": 579, "symmetry": "B1g", "relative_intensity": null, "raman_active": true, "kinetic_energy": "Li 98%"}, {"frequency_cm-1": 580, "symmetry": "B2g", "relative_intensity": null, "raman_active": true, "kinetic_energy": "Li 63%, O 36%"}, {"frequency_cm-1": 588, "symmetry": "B2u (∥ b)", "relative_intensity": 11, "raman_active": false, "kinetic_energy": "Li 72%, O 26%"}, {"frequency_cm-1": 613, "symmetry": "B2g", "relative_intensity": null, "raman_active": true, "kinetic_energy": "Li 91%"}, {"frequency_cm-1": 625, "symmetry": "B3g", "relative_intensity": null, "raman_active": true, "kinetic_energy": "Li 74%, O 26%"}, {"frequency_cm-1": 635, "symmetry": "Ag", "relative_intensity": null, "raman_active": true, "kinetic_energy": "Li 73%, O 25%"}, {"frequency_cm-1": 638, "symmetry": "B3u (∥ a)", "relative_intensity": 18, "raman_active": false, "kinetic_energy": "Li 74%, O 26%"}, {"frequency_cm-1": 687, "symmetry": "Ag", "relative_intensity": null, "raman_active": true, "kinetic_energy": "O 98%", "motion": "stretches Al–O symmetrically"}, {"frequency_cm-1": 734, "symmetry": "Ag", "relative_intensity": null, "raman_active": true, "kinetic_energy": "O 40%, Al 37%, Li 23%", "motion": "stretches Al–O antisymmetrically"}, {"frequency_cm-1": 744, "symmetry": "B1u (∥ c)", "relative_intensity": 4, "raman_active": false, "kinetic_energy": "O 75%, Li 24%", "motion": "stretches Al–O symmetrically"}, {"frequency_cm-1": 744, "symmetry": "B2u (∥ b)", "relative_intensity": 44, "raman_active": false, "kinetic_energy": "Al 47%, O 44%", "motion": "stretches Al–O antisymmetrically"}, {"frequency_cm-1": 758, "symmetry": "B1u (∥ c)", "relative_intensity": 38, "raman_active": false, "kinetic_energy": "O 63%, Al 26%", "motion": "stretches Al–O antisymmetrically"}, {"frequency_cm-1": 759, "symmetry": "B3g", "relative_intensity": null, "raman_active": true, "kinetic_energy": "Al 48%, O 43%", "motion": "stretches Al–O antisymmetrically"}, {"frequency_cm-1": 762, "symmetry": "B3u (∥ a)", "relative_intensity": 42, "raman_active": false, "kinetic_energy": "Al 50%, O 40%", "motion": "stretches Al–O antisymmetrically"}, {"frequency_cm-1": 769, "symmetry": "B2g", "relative_intensity": null, "raman_active": true, "kinetic_energy": "Al 50%, O 47%", "motion": "stretches Al–O antisymmetrically"}]}, "ground_state": {"method": "r²SCAN", "program": "dft", "energy_above_hull_meV_per_atom": 6, "magnetic_order": "none"}, "notes_on_the_results": {"notes": ["The second strongest line, at 466 cm⁻¹, is 98% as strong as the strongest, so a small error could make them change places.", "The Born charges, as means over directions and each element's atoms, are 0.96 for Li, 2.23 for Al and −1.76 for O.", "The remaining notes are on the crystal's structure and ground state.", "The crystal lies 6 meV per atom above another structure of this formula, one from the Materials Project in space group Pbca."]}, "run_times": {"this_property": ["r²SCAN DFPT Γ-point phonons, permittivity and Born charges with their ground state (20 atoms, 48 k-points, further k-points of its own for the field's response): 31 s on 16 vCPUs (Intel Xeon)."]}}